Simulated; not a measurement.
{"material": "amorphous La₀.₉Sn₀.₁O₁.₅₅ on GaN", "family": "amorphous insulators on GaN and silicon carbide", "design": {"channel": "GaN", "host": "La", "guest": "Sn", "share": 0.1, "nitrogen": 0}, "what": "one periodic stack of amorphous La₀.₉Sn₀.₁O₁.₅₅ and GaN(0001), with two interfaces", "formula": "Ga120La34Sn4H18N120O68", "method": "Quenched from the melt with the learned potential PET-MAD, and partly relaxed in r²SCAN with the channel's inner planes held. The barriers use this stack's line-up, HSE06 edges for the channel, and dielectric-dependent PBE0 edges for the vibrating glass. The channel is two mirrored halves, whose backs are capped with hydrogen and face each other across a gap.", "check_against_measurements": {"summary": "Barriers for holes were compared with 18 photoemission values from three groups, mostly of simple oxides on GaN. A change of insulator within one group's values was 0.63 eV off, against 1.03 eV for predicting no change, but among the metal oxides alone it was hardly better than predicting no change. Barriers for electrons failed the same check (1.6 eV off, no better than no change), and oxynitrides, the interface's own dipole and the other properties are unchecked.", "properties": {"barrier for holes": {"bar": "missed, with an error in a change of 0.63 eV, where 0.5 was allowed and predicting no change gives 1.03", "least_change_taken_as_resolved": "0.65 eV"}}, "failed": {"barrier for electrons": "an error in a change of 1.63 eV, against a bar of 0.50 and 1.60 for predicting no change"}}, "known_limit": "Against 12 measured cases on GaN and SiC, ten of this method's conduction edges were within about 0.8 eV, as often high as low. MgO's was about 3 eV too low, and that of an oxide of Al and Ti 1.5 eV too high. So a change in the barrier for electrons between insulators was no better than predicting none.", "caveats": ["By our own rule, a cell is partly crystallised if its cations' strongest Bragg peak is over half a perfect crystal's. Glassy ones have 0.15 to 0.4 of it, and some lie between.", "The hybrid's gaps of these glasses can miss those of real films by about 2 eV either way. Silica's is 9.9 eV against a measured 8.9 (Afanas'ev and Stesmans, 2000), and MgO's barriers on GaN are 2.3 eV for holes and 0.1 for electrons, against a measured 1.2 and 2.8 (Supardan and colleagues, 2019)."], "against_photoemission": "This very pair wasn't compared. In the check's La₂O₃ on GaN, the barrier for holes is 0.97 eV below one group's measured value. This design may miss by another amount.", "quench_ps": 13.8, "partly_crystallised": false, "strongest_bragg_peak_of_the_cations": 0.321, "barriers_ev": {"electrons": 1.218, "holes": 0.42}, "r2scan_gap_at_one_k_point_ev": 2.062, "largest_force_left_ev_angstrom": 0.184, "structure_from_learned_potential": {"lattice_angstrom": [[9.567, 5.524, 0.0], [-9.567, 5.524, 0.0], [0.0, 0.0, 47.411]], "sites_fractional": [["Ga", 0.0075, 0.4981, 0.5937], ["Ga", 0.1841, 0.8331, 0.5929], ["Ga", 0.9965, 0.985, 0.5948], ["Ga", 0.1671, 0.3301, 0.5912], ["Ga", 0.3482, 0.6628, 0.5874], ["Ga", 0.3444, 0.1659, 0.5944], ["Ga", 0.5006, 0.5156, 0.5904], ["Ga", 0.65, 0.8166, 0.5883], ["Ga", 0.5094, 0.9979, 0.5922], ["Ga", 0.6715, 0.3357, 0.5842], ["Ga", 0.8274, 0.6553, 0.5934], ["Ga", 0.8376, 0.1628, 0.5934], ["N", 0.1756, 0.662, 0.5788], ["N", 0.3448, 0.0038, 0.5787], ["N", 0.1672, 0.1573, 0.5811], ["N", 0.329, 0.4891, 0.5749], ["N", 0.4998, 0.8354, 0.5746], ["N", 0.5041, 0.3418, 0.5802], ["N", 0.6735, 0.6653, 0.5761], ["N", 0.8282, 0.9882, 0.5803], ["N", 0.6727, 0.1683, 0.5785], ["N", 0.8413, 0.499, 0.5777], ["N", 0.0044, 0.8226, 0.5807], ["N", 0.0003, 0.3294, 0.5785], ["Ga", 0.1671, 0.666, 0.5373], ["Ga", 0.3346, 0.0003, 0.5375], ["Ga", 0.1665, 0.1649, 0.5384], ["Ga", 0.3321, 0.4982, 0.535], ["Ga", 0.4998, 0.8341, 0.5347], ["Ga", 0.498, 0.334, 0.5368], ["Ga", 0.6682, 0.6665, 0.5357], ["Ga", 0.8337, 0.9988, 0.5378], ["Ga", 0.6676, 0.1647, 0.5365], ["Ga", 0.8368, 0.5024, 0.5363], ["Ga", 0.0007, 0.832, 0.5384], ["Ga", 0.0001, 0.3334, 0.5375], ["N", 0.0, 0.5, 0.5235], ["N", 0.1667, 0.8333, 0.5235], ["N", 0.0, 0.0, 0.5235], ["N", 0.1667, 0.3333, 0.5235], ["N", 0.3333, 0.6667, 0.5235], ["N", 0.3333, 0.1667, 0.5235], ["N", 0.5, 0.5, 0.5235], ["N", 0.6667, 0.8333, 0.5235], ["N", 0.5, 0.0, 0.5235], ["N", 0.6667, 0.3333, 0.5235], ["N", 0.8333, 0.6667, 0.5235], ["N", 0.8333, 0.1667, 0.5235], ["Ga", 0.0, 0.5, 0.4822], ["Ga", 0.1667, 0.8333, 0.4822], ["Ga", 0.0, 0.0, 0.4822], ["Ga", 0.1667, 0.3333, 0.4822], ["Ga", 0.3333, 0.6667, 0.4822], ["Ga", 0.3333, 0.1667, 0.4822], ["Ga", 0.5, 0.5, 0.4822], ["Ga", 0.6667, 0.8333, 0.4822], ["Ga", 0.5, 0.0, 0.4822], ["Ga", 0.6667, 0.3333, 0.4822], ["Ga", 0.8333, 0.6667, 0.4822], ["Ga", 0.8333, 0.1667, 0.4822], ["N", 0.1667, 0.6667, 0.4687], ["N", 0.3333, 1.0, 0.4687], ["N", 0.1667, 0.1667, 0.4687], ["N", 0.3333, 0.5, 0.4687], ["N", 0.5, 0.8333, 0.4687], ["N", 0.5, 0.3333, 0.4687], ["N", 0.6667, 0.6667, 0.4687], ["N", 0.8333, 1.0, 0.4687], ["N", 0.6667, 0.1667, 0.4687], ["N", 0.8333, 0.5, 0.4687], ["N", 0.0, 0.8333, 0.4687], ["N", 1.0, 0.3333, 0.4687], ["Ga", 0.1667, 0.6667, 0.4275], ["Ga", 0.3333, 1.0, 0.4275], ["Ga", 0.1667, 0.1667, 0.4275], ["Ga", 0.3333, 0.5, 0.4275], ["Ga", 0.5, 0.8333, 0.4275], ["Ga", 0.5, 0.3333, 0.4275], ["Ga", 0.6667, 0.6667, 0.4275], ["Ga", 0.8333, 1.0, 0.4275], ["Ga", 0.6667, 0.1667, 0.4275], ["Ga", 0.8333, 0.5, 0.4275], ["Ga", 0.0, 0.8333, 0.4275], ["Ga", 1.0, 0.3333, 0.4275], ["N", 0.0, 0.5, 0.414], ["N", 0.1667, 0.8333, 0.414], ["N", 0.0, 0.0, 0.414], ["N", 0.1667, 0.3333, 0.414], ["N", 0.3333, 0.6667, 0.414], ["N", 0.3333, 0.1667, 0.414], ["N", 0.5, 0.5, 0.414], ["N", 0.6667, 0.8333, 0.414], ["N", 0.5, 0.0, 0.414], ["N", 0.6667, 0.3333, 0.414], ["N", 0.8333, 0.6667, 0.414], ["N", 0.8333, 0.1667, 0.414], ["Ga", 0.0, 0.5, 0.3727], ["Ga", 0.1667, 0.8333, 0.3727], ["Ga", 0.0, 0.0, 0.3727], ["Ga", 0.1667, 0.3333, 0.3727], ["Ga", 0.3333, 0.6667, 0.3727], ["Ga", 0.3333, 0.1667, 0.3727], ["Ga", 0.5, 0.5, 0.3727], ["Ga", 0.6667, 0.8333, 0.3727], ["Ga", 0.5, 0.0, 0.3727], ["Ga", 0.6667, 0.3333, 0.3727], ["Ga", 0.8333, 0.6667, 0.3727], ["Ga", 0.8333, 0.1667, 0.3727], ["N", 0.1667, 0.6667, 0.3592], ["N", 0.3333, 1.0, 0.3592], ["N", 0.1667, 0.1667, 0.3592], ["N", 0.3333, 0.5, 0.3592], ["N", 0.5, 0.8333, 0.3592], ["N", 0.5, 0.3333, 0.3592], ["N", 0.6667, 0.6667, 0.3592], ["N", 0.8333, 1.0, 0.3592], ["N", 0.6667, 0.1667, 0.3592], ["N", 0.8333, 0.5, 0.3592], ["N", 0.0, 0.8333, 0.3592], ["N", 1.0, 0.3333, 0.3592], ["H", 0.3333, 1.0, 0.3377], ["H", 0.1667, 0.1667, 0.3377], ["H", 0.3333, 0.5, 0.3377], ["H", 0.5, 0.8333, 0.3377], ["H", 0.6667, 0.6667, 0.3377], ["H", 0.6667, 0.1667, 0.3377], ["H", 0.8333, 0.5, 0.3377], ["H", 0.0, 0.8333, 0.3377], ["H", 1.0, 0.3333, 0.3377], ["Ga", 0.9971, 0.5026, 0.9971], ["Ga", 0.1682, 0.8347, 0.9989], ["Ga", 0.0001, 0.9973, 0.0092], ["Ga", 0.1576, 0.329, 0.9982], ["Ga", 0.3347, 0.6628, 0.9971], ["Ga", 0.3328, 0.1662, 0.9976], ["Ga", 0.4969, 0.4939, 1.0], ["Ga", 0.666, 0.8272, 0.0109], ["Ga", 0.4972, 0.0005, 0.9988], ["Ga", 0.667, 0.3346, 0.999], ["Ga", 0.837, 0.6809, 0.0004], ["Ga", 0.8261, 0.1572, 0.9984], ["N", 0.1688, 0.666, 0.0117], ["N", 0.3328, 0.0005, 0.013], ["N", 0.1663, 0.1672, 0.0135], ["N", 0.3283, 0.4952, 0.0123], ["N", 0.4996, 0.8324, 0.013], ["N", 0.4977, 0.3286, 0.0134], ["N", 0.6624, 0.6595, 0.0158], ["N", 0.8328, 0.9976, 0.0156], ["N", 0.6653, 0.165, 0.0129], ["N", 0.8334, 0.5073, 0.012], ["N", 0.0054, 0.8342, 0.0159], ["N", 0.991, 0.3303, 0.0119], ["Ga", 0.1665, 0.666, 0.0536], ["Ga", 0.333, 0.0005, 0.0541], ["Ga", 0.1704, 0.1701, 0.0554], ["Ga", 0.3327, 0.4998, 0.0539], ["Ga", 0.496, 0.8332, 0.0555], ["Ga", 0.4999, 0.3321, 0.0543], ["Ga", 0.666, 0.6623, 0.0567], ["Ga", 0.8341, 0.0026, 0.0574], ["Ga", 0.6664, 0.1669, 0.0541], ["Ga", 0.8336, 0.5001, 0.0538], ["Ga", 0.001, 0.8311, 0.0566], ["Ga", 0.999, 0.3338, 0.0537], ["N", 0.0, 0.5, 0.0683], ["N", 0.1667, 0.8333, 0.0683], ["N", 0.0, 0.0, 0.0683], ["N", 0.1667, 0.3333, 0.0683], ["N", 0.3333, 0.6667, 0.0683], ["N", 0.3333, 0.1667, 0.0683], ["N", 0.5, 0.5, 0.0683], ["N", 0.6667, 0.8333, 0.0683], ["N", 0.5, 0.0, 0.0683], ["N", 0.6667, 0.3333, 0.0683], ["N", 0.8333, 0.6667, 0.0683], ["N", 0.8333, 0.1667, 0.0683], ["Ga", 0.0, 0.5, 0.1096], ["Ga", 0.1667, 0.8333, 0.1096], ["Ga", 0.0, 0.0, 0.1096], ["Ga", 0.1667, 0.3333, 0.1096], ["Ga", 0.3333, 0.6667, 0.1096], ["Ga", 0.3333, 0.1667, 0.1096], ["Ga", 0.5, 0.5, 0.1096], ["Ga", 0.6667, 0.8333, 0.1096], ["Ga", 0.5, 0.0, 0.1096], ["Ga", 0.6667, 0.3333, 0.1096], ["Ga", 0.8333, 0.6667, 0.1096], ["Ga", 0.8333, 0.1667, 0.1096], ["N", 0.1667, 0.6667, 0.1231], ["N", 0.3333, 1.0, 0.1231], ["N", 0.1667, 0.1667, 0.1231], ["N", 0.3333, 0.5, 0.1231], ["N", 0.5, 0.8333, 0.1231], ["N", 0.5, 0.3333, 0.1231], ["N", 0.6667, 0.6667, 0.1231], ["N", 0.8333, 1.0, 0.1231], ["N", 0.6667, 0.1667, 0.1231], ["N", 0.8333, 0.5, 0.1231], ["N", 0.0, 0.8333, 0.1231], ["N", 1.0, 0.3333, 0.1231], ["Ga", 0.1667, 0.6667, 0.1643], ["Ga", 0.3333, 1.0, 0.1643], ["Ga", 0.1667, 0.1667, 0.1643], ["Ga", 0.3333, 0.5, 0.1643], ["Ga", 0.5, 0.8333, 0.1643], ["Ga", 0.5, 0.3333, 0.1643], ["Ga", 0.6667, 0.6667, 0.1643], ["Ga", 0.8333, 1.0, 0.1643], ["Ga", 0.6667, 0.1667, 0.1643], ["Ga", 0.8333, 0.5, 0.1643], ["Ga", 0.0, 0.8333, 0.1643], ["Ga", 1.0, 0.3333, 0.1643], ["N", 0.0, 0.5, 0.1778], ["N", 0.1667, 0.8333, 0.1778], ["N", 0.0, 0.0, 0.1778], ["N", 0.1667, 0.3333, 0.1778], ["N", 0.3333, 0.6667, 0.1778], ["N", 0.3333, 0.1667, 0.1778], ["N", 0.5, 0.5, 0.1778], ["N", 0.6667, 0.8333, 0.1778], ["N", 0.5, 0.0, 0.1778], ["N", 0.6667, 0.3333, 0.1778], ["N", 0.8333, 0.6667, 0.1778], ["N", 0.8333, 0.1667, 0.1778], ["Ga", 0.0, 0.5, 0.2191], ["Ga", 0.1667, 0.8333, 0.2191], ["Ga", 0.0, 0.0, 0.2191], ["Ga", 0.1667, 0.3333, 0.2191], ["Ga", 0.3333, 0.6667, 0.2191], ["Ga", 0.3333, 0.1667, 0.2191], ["Ga", 0.5, 0.5, 0.2191], ["Ga", 0.6667, 0.8333, 0.2191], ["Ga", 0.5, 0.0, 0.2191], ["Ga", 0.6667, 0.3333, 0.2191], ["Ga", 0.8333, 0.6667, 0.2191], ["Ga", 0.8333, 0.1667, 0.2191], ["N", 0.1667, 0.6667, 0.2326], ["N", 0.3333, 1.0, 0.2326], ["N", 0.1667, 0.1667, 0.2326], ["N", 0.3333, 0.5, 0.2326], ["N", 0.5, 0.8333, 0.2326], ["N", 0.5, 0.3333, 0.2326], ["N", 0.6667, 0.6667, 0.2326], ["N", 0.8333, 1.0, 0.2326], ["N", 0.6667, 0.1667, 0.2326], ["N", 0.8333, 0.5, 0.2326], ["N", 0.0, 0.8333, 0.2326], ["N", 1.0, 0.3333, 0.2326], ["H", 0.3333, 1.0, 0.2541], ["H", 0.1667, 0.1667, 0.2541], ["H", 0.3333, 0.5, 0.2541], ["H", 0.5, 0.8333, 0.2541], ["H", 0.6667, 0.6667, 0.2541], ["H", 0.6667, 0.1667, 0.2541], ["H", 0.8333, 0.5, 0.2541], ["H", 0.0, 0.8333, 0.2541], ["H", 1.0, 0.3333, 0.2541], ["O", 0.1525, 0.4703, 0.9124], ["La", 0.8985, 0.3183, 0.6661], ["O", 0.4657, 0.1804, 0.7603], ["O", 0.1943, 0.7583, 0.7557], ["O", 0.8533, 0.5306, 0.6843], ["O", 0.9303, 0.9191, 0.8804], ["O", 0.7194, 0.0063, 0.8399], ["La", 0.3226, 0.5704, 0.6578], ["O", 0.8611, 0.1603, 0.6313], ["O", 0.6226, 0.9548, 0.8977], ["O", 0.4683, 0.3082, 0.8379], ["O", 0.866, 0.4163, 0.7448], ["O", 0.3626, 0.4026, 0.776], ["O", 0.5632, 0.975, 0.6274], ["La", 0.0076, 0.7145, 0.6535], ["Sn", 0.1367, 0.2908, 0.7774], ["Sn", 0.7145, 0.1389, 0.8714], ["La", 0.7279, 0.5656, 0.9376], ["La", 0.9597, 0.0334, 0.7271], ["O", 0.5159, 0.8031, 0.6749], ["O", 0.3638, 0.6785, 0.9583], ["O", 0.1492, 0.8408, 0.9609], ["La", 0.3945, 0.824, 0.8574], ["O", 0.7535, 0.9961, 0.7506], ["O", 0.7246, 0.2688, 0.9033], ["La", 0.4135, 0.4921, 0.8321], ["O", 0.1884, 0.1945, 0.9074], ["Sn", 0.7494, 0.0027, 0.7949], ["O", 0.7661, 0.3011, 0.84], ["O", 0.6363, 0.7037, 0.9197], ["O", 0.9987, 0.511, 0.958], ["O", 0.6374, 0.2177, 0.6779], ["O", 0.3195, 0.1637, 0.9589], ["O", 0.925, 0.2237, 0.8795], ["La", 0.3129, 0.3676, 0.7172], ["La", 0.826, 0.6405, 0.7248], ["O", 0.8468, 0.613, 0.893], ["O", 0.1507, 0.0049, 0.8386], ["La", 0.7522, 0.6878, 0.8002], ["O", 0.882, 0.9282, 0.8056], ["La", 0.6105, 0.8687, 0.9439], ["O", 0.1853, 0.8109, 0.6896], ["O", 0.4789, 0.9682, 0.7179], ["O", 0.5593, 0.391, 0.7188], ["La", 0.6794, 0.4211, 0.8678], ["La", 0.106, 0.5321, 0.7287], ["O", 0.8398, 0.7591, 0.9658], ["La", 0.3334, 0.7145, 0.7856], ["La", 0.663, 0.1728, 0.7331], ["O", 0.1816, 0.6955, 0.8791], ["La", 0.3118, 0.1615, 0.873], ["O", 0.7749, 0.8013, 0.701], ["O", 0.9876, 0.9634, 0.634], ["O", 0.2262, 0.8342, 0.6304], ["O", 0.8056, 0.0964, 0.9613], ["La", 0.1868, 0.1741, 0.6529], ["O", 0.4929, 0.9847, 0.9601], ["O", 0.5149, 0.4976, 0.9621], ["La", 0.4314, 0.9679, 0.6643], ["O", 0.8407, 0.0961, 0.6895], ["La", 0.9912, 0.0957, 0.8469], ["O", 0.5063, 0.0854, 0.8628], ["O", 0.6417, 0.6051, 0.7549], ["La", 0.5175, 0.1536, 0.8127], ["Sn", 0.5364, 0.3901, 0.7619], ["O", 0.378, 0.1756, 0.6331], ["O", 0.9611, 0.2126, 0.8015], ["O", 0.3993, 0.42, 0.672], ["O", 0.6741, 0.3355, 0.9604], ["O", 0.0049, 0.5118, 0.6321], ["La", 0.1895, 0.6951, 0.9325], ["O", 0.2087, 0.9451, 0.9026], ["O", 0.1314, 0.3005, 0.9603], ["O", 0.2096, 0.3179, 0.85], ["O", 0.3442, 0.9068, 0.8111], ["O", 0.1282, 0.436, 0.6853], ["La", 0.5124, 0.1669, 0.932], ["O", 0.998, 0.8463, 0.7436], ["La", 0.7533, 0.9343, 0.6559], ["La", 0.0321, 0.7873, 0.8671], ["O", 0.4909, 0.6587, 0.6152], ["O", 0.3508, 0.5964, 0.7252], ["O", 0.1877, 0.1238, 0.7004], ["O", 0.6947, 0.1515, 0.7851], ["O", 0.6593, 0.6077, 0.8435], ["La", 0.8838, 0.3951, 0.7946], ["O", 0.2028, 0.3651, 0.6288], ["O", 0.7745, 0.6044, 0.6303], ["O", 0.9627, 0.7, 0.8151], ["O", 0.581, 0.8019, 0.794], ["O", 0.1321, 0.4745, 0.7772], ["La", 0.3277, 0.4081, 0.9306], ["O", 0.0877, 0.2899, 0.7363], ["O", 0.6766, 0.4229, 0.7916], ["O", 0.4407, 0.6462, 0.869], ["La", 0.1203, 0.9103, 0.7938], ["La", 0.25, 0.9485, 0.7276], ["La", 0.0997, 0.0034, 0.9355], ["O", 0.503, 0.3506, 0.9033], ["La", 0.1178, 0.4614, 0.866], ["O", 0.2691, 0.6094, 0.8277], ["La", 0.5704, 0.7931, 0.7229], ["La", 0.6863, 0.7823, 0.8763], ["O", 0.1375, 0.1128, 0.7701], ["La", 0.6123, 0.4047, 0.6683], ["La", 0.9355, 0.2988, 0.9328]]}, "structure_after_r2scan": {"lattice_angstrom": [[9.567, 5.524, 0.0], [-9.567, 5.524, 0.0], [0.0, 0.0, 47.411]], "sites_fractional": [["Ga", 0.0053, 0.5009, 0.5935], ["Ga", 0.1856, 0.8334, 0.5933], ["Ga", 0.9971, 0.9884, 0.5955], ["Ga", 0.1659, 0.3339, 0.593], ["Ga", 0.3476, 0.6652, 0.5874], ["Ga", 0.3385, 0.1658, 0.5959], ["Ga", 0.5014, 0.5173, 0.5908], ["Ga", 0.6495, 0.8183, 0.5891], ["Ga", 0.5079, 0.9993, 0.5925], ["Ga", 0.6697, 0.3358, 0.585], ["Ga", 0.8264, 0.6576, 0.5937], ["Ga", 0.8358, 0.1651, 0.5933], ["N", 0.1751, 0.6632, 0.5784], ["N", 0.3433, 0.0062, 0.579], ["N", 0.1657, 0.161, 0.5813], ["N", 0.3292, 0.491, 0.5757], ["N", 0.4998, 0.8372, 0.5747], ["N", 0.5015, 0.3409, 0.5809], ["N", 0.6726, 0.6669, 0.5761], ["N", 0.8283, 0.9899, 0.5806], ["N", 0.6711, 0.1692, 0.5781], ["N", 0.8382, 0.5004, 0.5778], ["N", 0.0051, 0.8249, 0.5812], ["N", 0.0002, 0.3324, 0.5786], ["Ga", 0.1672, 0.6662, 0.5373], ["Ga", 0.3346, 0.001, 0.538], ["Ga", 0.1662, 0.1657, 0.539], ["Ga", 0.3318, 0.498, 0.5357], ["Ga", 0.5, 0.8345, 0.535], ["Ga", 0.4976, 0.3339, 0.5374], ["Ga", 0.6681, 0.6668, 0.536], ["Ga", 0.8334, 0.9986, 0.5382], ["Ga", 0.6674, 0.1651, 0.5367], ["Ga", 0.8361, 0.5022, 0.5366], ["Ga", 0.0009, 0.8323, 0.5389], ["Ga", 0.0005, 0.3339, 0.5378], ["N", 0.0, 0.5, 0.5235], ["N", 0.1667, 0.8333, 0.5235], ["N", 0.0, 0.0, 0.5235], ["N", 0.1667, 0.3333, 0.5235], ["N", 0.3333, 0.6667, 0.5235], ["N", 0.3333, 0.1667, 0.5235], ["N", 0.5, 0.5, 0.5235], ["N", 0.6667, 0.8333, 0.5235], ["N", 0.5, 0.0, 0.5235], ["N", 0.6667, 0.3333, 0.5235], ["N", 0.8333, 0.6667, 0.5235], ["N", 0.8333, 0.1667, 0.5235], ["Ga", 0.0, 0.5, 0.4822], ["Ga", 0.1667, 0.8333, 0.4822], ["Ga", 0.0, 0.0, 0.4822], ["Ga", 0.1667, 0.3333, 0.4822], ["Ga", 0.3333, 0.6667, 0.4822], ["Ga", 0.3333, 0.1667, 0.4822], ["Ga", 0.5, 0.5, 0.4822], ["Ga", 0.6667, 0.8333, 0.4822], ["Ga", 0.5, 0.0, 0.4822], ["Ga", 0.6667, 0.3333, 0.4822], ["Ga", 0.8333, 0.6667, 0.4822], ["Ga", 0.8333, 0.1667, 0.4822], ["N", 0.1667, 0.6667, 0.4687], ["N", 0.3333, 1.0, 0.4687], ["N", 0.1667, 0.1667, 0.4687], ["N", 0.3333, 0.5, 0.4687], ["N", 0.5, 0.8333, 0.4687], ["N", 0.5, 0.3333, 0.4687], ["N", 0.6667, 0.6667, 0.4687], ["N", 0.8333, 1.0, 0.4687], ["N", 0.6667, 0.1667, 0.4687], ["N", 0.8333, 0.5, 0.4687], ["N", 0.0, 0.8333, 0.4687], ["N", 1.0, 0.3333, 0.4687], ["Ga", 0.1667, 0.6667, 0.4275], ["Ga", 0.3333, 1.0, 0.4275], ["Ga", 0.1667, 0.1667, 0.4275], ["Ga", 0.3333, 0.5, 0.4275], ["Ga", 0.5, 0.8333, 0.4275], ["Ga", 0.5, 0.3333, 0.4275], ["Ga", 0.6667, 0.6667, 0.4275], ["Ga", 0.8333, 1.0, 0.4275], ["Ga", 0.6667, 0.1667, 0.4275], ["Ga", 0.8333, 0.5, 0.4275], ["Ga", 0.0, 0.8333, 0.4275], ["Ga", 1.0, 0.3333, 0.4275], ["N", 0.0, 0.5, 0.414], ["N", 0.1667, 0.8333, 0.414], ["N", 0.0, 0.0, 0.414], ["N", 0.1667, 0.3333, 0.414], ["N", 0.3333, 0.6667, 0.414], ["N", 0.3333, 0.1667, 0.414], ["N", 0.5, 0.5, 0.414], ["N", 0.6667, 0.8333, 0.414], ["N", 0.5, 0.0, 0.414], ["N", 0.6667, 0.3333, 0.414], ["N", 0.8333, 0.6667, 0.414], ["N", 0.8333, 0.1667, 0.414], ["Ga", 0.0, 0.5, 0.3727], ["Ga", 0.1667, 0.8333, 0.3727], ["Ga", 0.0, 0.0, 0.3727], ["Ga", 0.1667, 0.3333, 0.3727], ["Ga", 0.3333, 0.6667, 0.3727], ["Ga", 0.3333, 0.1667, 0.3727], ["Ga", 0.5, 0.5, 0.3727], ["Ga", 0.6667, 0.8333, 0.3727], ["Ga", 0.5, 0.0, 0.3727], ["Ga", 0.6667, 0.3333, 0.3727], ["Ga", 0.8333, 0.6667, 0.3727], ["Ga", 0.8333, 0.1667, 0.3727], ["N", 0.1667, 0.6667, 0.3592], ["N", 0.3333, 1.0, 0.3592], ["N", 0.1667, 0.1667, 0.3592], ["N", 0.3333, 0.5, 0.3592], ["N", 0.5, 0.8333, 0.3592], ["N", 0.5, 0.3333, 0.3592], ["N", 0.6667, 0.6667, 0.3592], ["N", 0.8333, 1.0, 0.3592], ["N", 0.6667, 0.1667, 0.3592], ["N", 0.8333, 0.5, 0.3592], ["N", 0.0, 0.8333, 0.3592], ["N", 1.0, 0.3333, 0.3592], ["H", 0.3333, 1.0, 0.3377], ["H", 0.1667, 0.1667, 0.3377], ["H", 0.3333, 0.5, 0.3377], ["H", 0.5, 0.8333, 0.3377], ["H", 0.6667, 0.6667, 0.3377], ["H", 0.6667, 0.1667, 0.3377], ["H", 0.8333, 0.5, 0.3377], ["H", 0.0, 0.8333, 0.3377], ["H", 1.0, 0.3333, 0.3377], ["Ga", 0.9986, 0.5081, 0.9974], ["Ga", 0.1623, 0.8392, 0.9988], ["Ga", 0.9952, 0.9965, 0.007], ["Ga", 0.1585, 0.3329, 0.9968], ["Ga", 0.3379, 0.6694, 0.9969], ["Ga", 0.3331, 0.1679, 0.9981], ["Ga", 0.4917, 0.4936, 0.0011], ["Ga", 0.6815, 0.8229, 0.0029], ["Ga", 0.497, 0.0037, 0.9986], ["Ga", 0.6655, 0.3392, 0.9984], ["Ga", 0.8293, 0.6817, 0.003], ["Ga", 0.8272, 0.163, 0.9985], ["N", 0.1707, 0.6729, 0.0115], ["N", 0.3313, 0.0007, 0.0131], ["N", 0.1636, 0.1674, 0.0125], ["N", 0.3249, 0.4984, 0.0125], ["N", 0.5109, 0.8365, 0.0107], ["N", 0.4962, 0.3298, 0.0139], ["N", 0.6549, 0.6532, 0.0177], ["N", 0.8318, 0.0019, 0.0152], ["N", 0.6648, 0.1699, 0.0125], ["N", 0.8333, 0.5103, 0.0122], ["N", 0.0007, 0.8349, 0.0165], ["N", 0.9928, 0.3352, 0.0117], ["Ga", 0.1674, 0.6673, 0.0533], ["Ga", 0.3331, 0.0004, 0.0541], ["Ga", 0.1687, 0.1692, 0.0545], ["Ga", 0.3318, 0.5001, 0.0538], ["Ga", 0.5007, 0.8336, 0.0535], ["Ga", 0.5, 0.3328, 0.0544], ["Ga", 0.6647, 0.6644, 0.0571], ["Ga", 0.8321, 0.001, 0.0562], ["Ga", 0.6662, 0.1674, 0.0538], ["Ga", 0.8334, 0.5007, 0.0539], ["Ga", 0.001, 0.8324, 0.0567], ["Ga", 0.9993, 0.334, 0.0533], ["N", 0.0, 0.5, 0.0683], ["N", 0.1667, 0.8333, 0.0683], ["N", 0.0, 0.0, 0.0683], ["N", 0.1667, 0.3333, 0.0683], ["N", 0.3333, 0.6667, 0.0683], ["N", 0.3333, 0.1667, 0.0683], ["N", 0.5, 0.5, 0.0683], ["N", 0.6667, 0.8333, 0.0683], ["N", 0.5, 0.0, 0.0683], ["N", 0.6667, 0.3333, 0.0683], ["N", 0.8333, 0.6667, 0.0683], ["N", 0.8333, 0.1667, 0.0683], ["Ga", 0.0, 0.5, 0.1096], ["Ga", 0.1667, 0.8333, 0.1096], ["Ga", 0.0, 0.0, 0.1096], ["Ga", 0.1667, 0.3333, 0.1096], ["Ga", 0.3333, 0.6667, 0.1096], ["Ga", 0.3333, 0.1667, 0.1096], ["Ga", 0.5, 0.5, 0.1096], ["Ga", 0.6667, 0.8333, 0.1096], ["Ga", 0.5, 0.0, 0.1096], ["Ga", 0.6667, 0.3333, 0.1096], ["Ga", 0.8333, 0.6667, 0.1096], ["Ga", 0.8333, 0.1667, 0.1096], ["N", 0.1667, 0.6667, 0.1231], ["N", 0.3333, 1.0, 0.1231], ["N", 0.1667, 0.1667, 0.1231], ["N", 0.3333, 0.5, 0.1231], ["N", 0.5, 0.8333, 0.1231], ["N", 0.5, 0.3333, 0.1231], ["N", 0.6667, 0.6667, 0.1231], ["N", 0.8333, 1.0, 0.1231], ["N", 0.6667, 0.1667, 0.1231], ["N", 0.8333, 0.5, 0.1231], ["N", 0.0, 0.8333, 0.1231], ["N", 1.0, 0.3333, 0.1231], ["Ga", 0.1667, 0.6667, 0.1643], ["Ga", 0.3333, 1.0, 0.1643], ["Ga", 0.1667, 0.1667, 0.1643], ["Ga", 0.3333, 0.5, 0.1643], ["Ga", 0.5, 0.8333, 0.1643], ["Ga", 0.5, 0.3333, 0.1643], ["Ga", 0.6667, 0.6667, 0.1643], ["Ga", 0.8333, 1.0, 0.1643], ["Ga", 0.6667, 0.1667, 0.1643], ["Ga", 0.8333, 0.5, 0.1643], ["Ga", 0.0, 0.8333, 0.1643], ["Ga", 1.0, 0.3333, 0.1643], ["N", 0.0, 0.5, 0.1778], ["N", 0.1667, 0.8333, 0.1778], ["N", 0.0, 0.0, 0.1778], ["N", 0.1667, 0.3333, 0.1778], ["N", 0.3333, 0.6667, 0.1778], ["N", 0.3333, 0.1667, 0.1778], ["N", 0.5, 0.5, 0.1778], ["N", 0.6667, 0.8333, 0.1778], ["N", 0.5, 0.0, 0.1778], ["N", 0.6667, 0.3333, 0.1778], ["N", 0.8333, 0.6667, 0.1778], ["N", 0.8333, 0.1667, 0.1778], ["Ga", 0.0, 0.5, 0.2191], ["Ga", 0.1667, 0.8333, 0.2191], ["Ga", 0.0, 0.0, 0.2191], ["Ga", 0.1667, 0.3333, 0.2191], ["Ga", 0.3333, 0.6667, 0.2191], ["Ga", 0.3333, 0.1667, 0.2191], ["Ga", 0.5, 0.5, 0.2191], ["Ga", 0.6667, 0.8333, 0.2191], ["Ga", 0.5, 0.0, 0.2191], ["Ga", 0.6667, 0.3333, 0.2191], ["Ga", 0.8333, 0.6667, 0.2191], ["Ga", 0.8333, 0.1667, 0.2191], ["N", 0.1667, 0.6667, 0.2326], ["N", 0.3333, 1.0, 0.2326], ["N", 0.1667, 0.1667, 0.2326], ["N", 0.3333, 0.5, 0.2326], ["N", 0.5, 0.8333, 0.2326], ["N", 0.5, 0.3333, 0.2326], ["N", 0.6667, 0.6667, 0.2326], ["N", 0.8333, 1.0, 0.2326], ["N", 0.6667, 0.1667, 0.2326], ["N", 0.8333, 0.5, 0.2326], ["N", 0.0, 0.8333, 0.2326], ["N", 1.0, 0.3333, 0.2326], ["H", 0.3333, 1.0, 0.2541], ["H", 0.1667, 0.1667, 0.2541], ["H", 0.3333, 0.5, 0.2541], ["H", 0.5, 0.8333, 0.2541], ["H", 0.6667, 0.6667, 0.2541], ["H", 0.6667, 0.1667, 0.2541], ["H", 0.8333, 0.5, 0.2541], ["H", 0.0, 0.8333, 0.2541], ["H", 1.0, 0.3333, 0.2541], ["O", 0.1496, 0.5076, 0.9124], ["La", 0.9214, 0.3403, 0.6646], ["O", 0.4561, 0.2164, 0.7623], ["O", 0.1856, 0.7953, 0.7554], ["O", 0.8717, 0.5751, 0.6862], ["O", 0.9225, 0.9626, 0.8834], ["O", 0.6983, 0.0433, 0.8383], ["La", 0.3416, 0.6044, 0.6583], ["O", 0.8574, 0.1698, 0.6309], ["O", 0.6165, 0.9877, 0.8969], ["O", 0.4692, 0.3543, 0.8373], ["O", 0.8713, 0.4627, 0.7464], ["O", 0.3619, 0.4376, 0.7767], ["O", 0.5589, 0.9815, 0.6279], ["La", 0.0158, 0.7419, 0.6535], ["Sn", 0.1353, 0.3283, 0.7809], ["Sn", 0.7139, 0.18, 0.8706], ["La", 0.7114, 0.5853, 0.9385], ["La", 0.9668, 0.0692, 0.7302], ["O", 0.5207, 0.8311, 0.6777], ["O", 0.3569, 0.6903, 0.9578], ["O", 0.1202, 0.8516, 0.9619], ["La", 0.3961, 0.8671, 0.8594], ["O", 0.7607, 0.0506, 0.7483], ["O", 0.7306, 0.3082, 0.9034], ["La", 0.4126, 0.5337, 0.8292], ["O", 0.1988, 0.2569, 0.9049], ["Sn", 0.7478, 0.0499, 0.7931], ["O", 0.7656, 0.3424, 0.8403], ["O", 0.606, 0.7137, 0.922], ["O", 0.9994, 0.5251, 0.9588], ["O", 0.6654, 0.256, 0.6773], ["O", 0.3272, 0.1742, 0.9597], ["O", 0.9253, 0.2631, 0.8783], ["La", 0.3143, 0.4102, 0.7191], ["La", 0.8283, 0.6712, 0.7271], ["O", 0.8202, 0.6617, 0.8936], ["O", 0.1403, 0.0385, 0.8408], ["La", 0.7598, 0.7342, 0.7983], ["O", 0.8686, 0.9675, 0.8073], ["La", 0.611, 0.9032, 0.9431], ["O", 0.1892, 0.8785, 0.6876], ["O", 0.4753, 0.0189, 0.7172], ["O", 0.5845, 0.4185, 0.721], ["La", 0.6767, 0.4639, 0.8665], ["La", 0.1068, 0.566, 0.7302], ["O", 0.7984, 0.7918, 0.9735], ["La", 0.3315, 0.76, 0.7855], ["La", 0.6588, 0.2269, 0.7333], ["O", 0.1788, 0.7386, 0.8815], ["La", 0.3121, 0.2045, 0.8716], ["O", 0.7795, 0.8389, 0.7029], ["O", 0.9893, 0.9677, 0.6347], ["O", 0.2328, 0.8299, 0.6303], ["O", 0.812, 0.1174, 0.9605], ["La", 0.1713, 0.182, 0.6571], ["O", 0.4843, 0.0032, 0.9596], ["O", 0.5051, 0.5088, 0.9634], ["La", 0.4332, 0.9951, 0.6645], ["O", 0.9185, 0.1338, 0.684], ["La", 0.9817, 0.1309, 0.8464], ["O", 0.5053, 0.1334, 0.865], ["O", 0.6293, 0.6396, 0.7536], ["La", 0.5182, 0.1918, 0.8129], ["Sn", 0.5347, 0.4275, 0.7629], ["O", 0.3595, 0.171, 0.6347], ["O", 0.9452, 0.2446, 0.8007], ["O", 0.4191, 0.4618, 0.6746], ["O", 0.6699, 0.356, 0.9602], ["O", 0.9979, 0.523, 0.6313], ["La", 0.1853, 0.7225, 0.9341], ["O", 0.2235, 0.0069, 0.9033], ["O", 0.1401, 0.3143, 0.9587], ["O", 0.1941, 0.3559, 0.8412], ["O", 0.3455, 0.9516, 0.8122], ["O", 0.1483, 0.4794, 0.6867], ["La", 0.5106, 0.1922, 0.9295], ["O", 0.9652, 0.8665, 0.7531], ["La", 0.762, 0.9512, 0.6584], ["La", 0.0278, 0.8317, 0.8697], ["O", 0.4949, 0.6648, 0.6156], ["O", 0.3509, 0.6375, 0.7309], ["O", 0.202, 0.166, 0.7049], ["O", 0.691, 0.1971, 0.784], ["O", 0.6534, 0.6537, 0.8412], ["La", 0.8851, 0.4374, 0.7954], ["O", 0.1923, 0.3712, 0.6308], ["O", 0.7719, 0.6161, 0.6307], ["O", 0.9601, 0.7392, 0.819], ["O", 0.5799, 0.8522, 0.7867], ["O", 0.1326, 0.5126, 0.781], ["La", 0.3474, 0.4791, 0.9275], ["O", 0.0924, 0.3298, 0.739], ["O", 0.6805, 0.4695, 0.7915], ["O", 0.4201, 0.6583, 0.8723], ["La", 0.1193, 0.9459, 0.7955], ["La", 0.2617, 0.9972, 0.7288], ["La", 0.117, 0.0732, 0.9355], ["O", 0.5158, 0.3982, 0.9046], ["La", 0.1288, 0.5077, 0.8654], ["O", 0.2815, 0.6683, 0.8292], ["La", 0.577, 0.8246, 0.7275], ["La", 0.6802, 0.8029, 0.8784], ["O", 0.1335, 0.149, 0.7742], ["La", 0.6314, 0.4405, 0.6695], ["La", 0.9405, 0.323, 0.9311]]}, "definitions": "The barrier for holes is the channel's valence edge less the insulator's, and that for electrons is the insulator's conduction edge less the channel's. By our own rule, the glass's valence edge passes over one filled level for every 20 anions, which in oxides usually puts it 0.2 to 0.7 eV under the highest, and with nitrogen can put it further. Its conduction edge passes over up to as many empty levels that are spread over fewer than ten atoms.", "run_times": ["r²SCAN and HSE06 on the channel's crystal (4 atoms): 11 s on 16 vCPUs (Intel Xeon).", "melt, quench and vibrations of the glass with PET-MAD, 6 runs (92 atoms): 1,355 to 1,589 s each on 4 vCPUs (AMD EPYC).", "r²SCAN relaxation of the glass in the DFT code, 6 runs (92 atoms): 239 to 1,456 s each on 16 vCPUs (Intel Xeon).", "levels of the glass in the DFT code, once with HSE06 and twice with dielectric-dependent PBE0, 6 runs (92 atoms): 382 to 1,175 s each on 16 vCPUs (Intel Xeon).", "melt and quench of the insulator on the channel with PET-MAD, 10 runs (274 atoms): 1,127 to 1,970 s each on 16 vCPUs (AMD EPYC).", "r²SCAN relaxation of the stack in the DFT code, 10 runs (364 atoms): 390 to 1,751 s each on 16 vCPUs (Intel Xeon)."]}